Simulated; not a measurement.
{"formula": "KCoMnCl6", "space_group": "P1", "property": "altermagnetism and spin splitting", "method": {"name": "r²SCAN+U+rVV10 (U = 2.3 eV on Co and 1.7 eV on Mn)", "program": "dft", "known_error": "Its classing of a given order agreed with a second analysis for all 137 antiferromagnets in our tests, so it is as sure as the calculated order and structure."}, "notes": ["These values belong to the calculated collinear order, which may well not be the real one, and another order would have others.", "The remaining notes are on the crystal's structure and ground state.", "In our tests on five chlorides and bromides, the gap in r²SCAN with a U was up to 1.5 eV too narrow.", "r²SCAN+U+rVV10 can choose the wrong magnetic order, or give one to a crystal that really has none."], "values": {"is_altermagnet": false, "largest_spin_moment_within_a_sphere_μB": 3.8}, "structure": {"cell": {"a": 6.194, "b": 6.185, "c": 6.812, "alpha": 91.07, "beta": 91.62, "gamma": 117.1}, "sites": [["K", "1a", 0, 0, 0], ["Co", "1a", 0.3315, 0.6777, 0.4976], ["Mn", "1a", 0.6732, 0.3295, 0.5011], ["Cl", "1a", 0.0057, 0.622, 0.2807], ["Cl", "1a", 0.3719, 0.9932, 0.7179], ["Cl", "1a", 0.3811, 0.3603, 0.3001], ["Cl", "1a", 0.6389, 0.6195, 0.7009], ["Cl", "1a", 0.6432, -0.0007, 0.3094], ["Cl", "1a", 1.0012, 0.3638, 0.6939]], "relaxed_in": "r²SCAN+U+rVV10 (U = 2.3 eV on Co and 1.7 eV on Mn)", "starting_structure": "a calculated one from the Alexandria database"}, "ground_state": {"method": "r²SCAN+U+rVV10", "program": "dft", "energy_above_hull_meV_per_atom": 42, "magnetic_order": "antiferromagnetic"}, "notes_on_the_results": {"notes": ["In the calculated order, spins are opposed in all of the Co–Mn pairs at 3.60 Å and in half at 3.64 Å. The real crystal's pattern can be another.", "It isn't an altermagnet, since a translation takes one spin's atoms to the other's, which makes the two spins' bands the same at every k-point. None of the orders that were searched is one.", "The remaining notes are on the crystal's structure and ground state.", "The crystal's structure is within 0.1 Å of space group C2."]}}